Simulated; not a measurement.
{"material": "P6/mmm NbB₂(10-11) on Fm-3m HfN(100)", "family": "joints between two conductors", "design": {"substrate": "HfN", "film": "NbB2", "fit": 1}, "method": "One abrupt interface between two stoichiometric slabs in vacuum, at 0 K, with the film strained to the substrate. Each crystal was relaxed beforehand in r²SCAN+rVV10 in VASP. The learned potential PET-MAD ranked its faces and endings, and with D3 chose the arrangement, and but for a ferromagnet set the film's thinning and inner displacements and each slab's far face, which DFT holds as they are. r²SCAN+rVV10 in our DFT code (PAW, 480 eV, dipole correction) relaxed up to 6 Å on each side of the interface, and the same atoms of each slab alone, for up to three pairs of endings. The values are those of the pair with the highest work of separation less what its two cuts cost in the potential.", "check_against_measurements": {"summary": "The works were compared with published values for 30 pairs. The 6 pairs of solid elements, whose values rest on estimated surface energies, were 0.27 J/m² off (root mean square), but the 24 of a metal on a carbide, nitride or boride, mostly measured as liquid drops and then raised by 28% (the median by which the solid metals' calculated surface energies exceed their liquids' measured surface tensions), were 1.3 J/m² too high on average, and their differences hardly beat predicting none (1.15 against 1.26 J/m²). The work functions of 41 faces, nearly all of elements, were 0.31 eV off, and 0.11 eV too low on average. Works between other compounds, and the distance, are unchecked. About a fifth of the library was added after this comparison: most of its magnets, ordered alloys and semimetals, every crystal of over 24 atoms, and those with Pr, Nd or a noble gas.", "properties": {"work of separation": {"bar": "missed, with an error in a change of 1.18 J/m², against a bar of 0.45 and 1.44 for predicting no change", "least_change_taken_as_resolved": "1.45 J/m²"}, "contact potential": {"bar": "missed, with an error in a change of 0.41 eV, against a bar of 0.30 and 0.82 for predicting no change", "least_change_taken_as_resolved": "0.45 eV"}}}, "warnings": ["Nothing tests whether the two crystals would react, or whether this interface could be grown. Other faces, endings or oxygen contents can give very different values."], "substrate": {"formula": "HfN", "space_group": "Fm-3m", "lattice_lengths_A": [4.514, 4.514, 4.514], "face": "(100)", "cells_in_the_ending": 1, "outer_planes_before_relaxing": "HfN, HfN at 2.3 Å", "bare_work_function_eV": 2.18}, "film": {"formula": "NbB2", "space_group": "P6/mmm", "lattice_lengths_A": [3.098, 3.098, 3.32], "face": "(10-11)", "cells_in_the_ending": 1, "outer_planes_before_relaxing": "B, Nb at 0.3 Å, B at 0.7 Å, B at 2.1 Å", "bare_work_function_eV": 4.41}, "fit": "7 cells of NbB₂(10-11) on 9 of HfN(100), with [11-2-3] along [001], in 91.7 Å² and 234 atoms; the film is strained by +1.0% and −1.9% in the plane and +0.4% along its normal", "values": {"work_of_separation_J_per_m2": 2.34, "shortest_distance_across_A": 2.38, "contact_potential_eV": 2.24}, "standard_errors": {}, "definitions": {"work_of_separation_J_per_m2": "The energy to part the interface into two relaxed slabs, with the film still strained.", "shortest_distance_across_A": "The shortest distance between an atom of the substrate and one of the film.", "contact_potential_eV": "The film's work function less the substrate's, on the bare faces that join."}, "search": ["the learned potential PET-MAD, with D3's dispersion, relaxed 32 placings, and has a work of separation of 2.36 J/m² for this one", "HfN ends, before relaxing and in one cell of its face, in HfN, HfN at 2.3 Å", "NbB₂ ends, before relaxing and in one cell of its face, in B, Nb at 0.3 Å, B at 0.7 Å, B at 2.1 Å"], "other_endings": [], "bonding": "shortest distance across 2.38 Å (B–Hf, the film's atom first); contacts within 1.17 times their covalent radii and 0.7 Å of both atoms' shortest: B–Hf 13.1 per nm² at 2.38–2.97 Å, Nb–N 1.1 per nm² at 2.68 Å, Nb–Hf 9.8 per nm² at 2.97–3.55 Å", "structure": {"cell_A": [[3.192, 3.192, 0.0], [-15.96, 12.768, 0.0], [0.0, 0.0, 38.4]], "symbols": "Hf N Hf N Hf N Hf N Hf N Hf N Hf N Hf N Hf N Hf N Hf N Hf N Hf N Hf N Hf N Hf N Hf N Hf N Hf N Hf N Hf N Hf N Hf N Hf N Hf N Hf N Hf N Hf N Hf N Hf N Hf N Hf N Hf N Hf N Hf N Hf N Hf N Hf N Hf N Hf N Hf N Hf N Hf N Hf N Hf N Hf N Hf N Hf N Hf N Hf N Hf N Hf N Hf N Hf N B Nb B B Nb B B Nb B B Nb B B Nb B B Nb B B Nb B B Nb B B Nb B B Nb B B Nb B B Nb B B Nb B B Nb B B Nb B B Nb B B Nb B B Nb B B Nb B B Nb B B Nb B B Nb B B Nb B B Nb B B Nb B B Nb B B Nb B B Nb B B Nb B B Nb B B Nb B B Nb B B Nb B B Nb B B Nb B B Nb B B Nb B B Nb B B Nb B B Nb B B Nb B B Nb B", "substrate_atoms": 108, "positions_from_the_learned_potential_A": [[-11.17, 14.36, 6.94], [-12.76, 12.77, 6.73], [-12.77, 12.77, 9.1], [-11.17, 14.36, 9.07], [-11.17, 14.36, 11.35], [-12.77, 12.77, 11.35], [-12.78, 12.76, 13.6], [-11.18, 14.36, 13.64], [-11.2, 14.36, 15.93], [-12.78, 12.75, 15.97], [-12.74, 12.69, 18.55], [-11.22, 14.38, 18.22], [-7.98, 11.17, 6.94], [-9.57, 9.58, 6.73], [-9.57, 9.57, 9.1], [-7.98, 11.17, 9.07], [-7.98, 11.17, 11.35], [-9.58, 9.58, 11.35], [-9.6, 9.55, 13.59], [-8.0, 11.15, 13.58], [-8.02, 11.11, 15.83], [-9.63, 9.52, 15.92], [-9.71, 9.52, 18.26], [-8.07, 11.09, 17.94], [-11.17, 11.17, 6.94], [-9.57, 12.77, 6.73], [-9.57, 12.77, 9.1], [-11.17, 11.17, 9.07], [-11.17, 11.17, 11.35], [-9.58, 12.77, 11.35], [-9.61, 12.76, 13.6], [-11.19, 11.16, 13.58], [-11.24, 11.14, 15.84], [-9.64, 12.73, 15.93], [-9.68, 12.66, 18.26], [-11.26, 11.08, 17.96], [-4.78, 7.98, 6.94], [-6.38, 6.38, 6.73], [-6.38, 6.38, 9.1], [-4.78, 7.98, 9.07], [-4.79, 7.98, 11.35], [-6.38, 6.38, 11.35], [-6.39, 6.39, 13.59], [-4.79, 7.98, 13.59], [-4.81, 8.0, 15.88], [-6.39, 6.4, 15.93], [-6.39, 6.34, 18.35], [-4.79, 7.99, 17.99], [-7.98, 7.98, 6.94], [-6.38, 9.58, 6.73], [-6.38, 9.57, 9.1], [-7.98, 7.98, 9.07], [-7.98, 7.98, 11.35], [-6.38, 9.58, 11.35], [-6.4, 9.56, 13.57], [-7.99, 7.97, 13.61], [-8.01, 7.95, 15.91], [-6.42, 9.55, 15.88], [-6.49, 9.51, 18.62], [-8.05, 7.95, 18.01], [-1.59, 4.79, 6.94], [-3.19, 3.19, 6.73], [-3.19, 3.19, 9.1], [-1.59, 4.79, 9.07], [-1.6, 4.79, 11.35], [-3.19, 3.19, 11.35], [-3.17, 3.21, 13.6], [-1.57, 4.81, 13.61], [-1.54, 4.83, 15.86], [-3.14, 3.24, 15.94], [-3.09, 3.27, 18.34], [-1.48, 4.85, 18.14], [-4.78, 4.79, 6.94], [-3.19, 6.38, 6.73], [-3.19, 6.38, 9.1], [-4.78, 4.79, 9.07], [-4.79, 4.79, 11.35], [-3.19, 6.38, 11.35], [-3.18, 6.4, 13.6], [-4.77, 4.8, 13.58], [-4.75, 4.82, 15.85], [-3.16, 6.42, 15.94], [-3.11, 6.5, 18.21], [-4.69, 4.81, 17.97], [-14.36, 14.36, 6.94], [-15.95, 12.77, 6.73], [-15.96, 12.77, 9.1], [-14.36, 14.36, 9.07], [1.6, 1.6, 11.35], [0.0, 0.0, 11.35], [-15.95, 12.77, 13.6], [-14.36, 14.37, 13.6], [-14.33, 14.36, 15.88], [-15.94, 12.78, 15.97], [0.02, 0.12, 18.4], [-14.34, 14.38, 17.99], [-1.59, 1.6, 6.94], [0.01, 3.19, 6.73], [0.0, 3.19, 9.1], [-1.59, 1.6, 9.07], [-1.6, 1.6, 11.35], [0.0, 3.19, 11.35], [0.02, 3.21, 13.6], [-1.57, 1.61, 13.57], [-1.56, 1.62, 15.83], [0.05, 3.22, 15.92], [0.1, 3.21, 18.22], [-1.57, 1.68, 17.95], [-0.58, 1.66, 31.67], [0.49, 3.9, 31.27], [-1.67, 2.91, 31.25], [-1.21, 3.91, 29.63], [-0.62, 1.56, 29.27], [0.41, 3.74, 28.94], [0.89, 4.77, 27.54], [-1.27, 3.77, 27.19], [-0.71, 1.39, 26.84], [-0.23, 2.41, 25.44], [0.8, 4.59, 25.08], [-1.37, 3.58, 24.72], [1.85, 3.24, 23.34], [-0.33, 2.22, 22.96], [0.69, 4.44, 22.62], [-2.02, 2.24, 21.12], [1.74, 3.1, 21.03], [-0.39, 2.09, 20.52], [-3.31, 3.03, 31.67], [-2.24, 5.27, 31.27], [-4.41, 4.28, 31.25], [-3.94, 5.27, 29.63], [-3.36, 2.92, 29.27], [-2.33, 5.11, 28.94], [-1.85, 6.14, 27.54], [-4.01, 5.14, 27.19], [-3.44, 2.76, 26.84], [-2.96, 3.78, 25.44], [-1.93, 5.95, 25.09], [-4.1, 4.95, 24.75], [-0.91, 4.6, 23.3], [-3.06, 3.59, 22.98], [-2.03, 5.8, 22.62], [-1.62, 6.83, 21.09], [-1.02, 4.48, 20.83], [-3.16, 3.47, 20.67], [-2.86, 7.59, 31.67], [-4.98, 6.64, 31.27], [-3.95, 8.84, 31.25], [-6.68, 6.64, 29.63], [-2.9, 7.48, 29.27], [-5.07, 6.48, 28.94], [-4.59, 7.51, 27.54], [-6.75, 6.51, 27.19], [-2.99, 7.32, 26.84], [-5.7, 5.14, 25.44], [-4.67, 7.33, 25.12], [-6.83, 6.32, 24.77], [-3.63, 5.96, 23.37], [-5.8, 4.95, 23.03], [-4.75, 7.18, 22.73], [-4.29, 8.19, 21.27], [-3.79, 5.83, 21.05], [-5.95, 4.84, 20.56], [-5.59, 8.95, 31.67], [-7.72, 8.01, 31.27], [-6.69, 10.21, 31.25], [-9.41, 8.01, 29.63], [-5.64, 8.85, 29.27], [-7.8, 7.85, 28.94], [-7.32, 8.87, 27.54], [-9.48, 7.87, 27.19], [-5.72, 8.68, 26.84], [-5.24, 9.7, 25.44], [-7.41, 8.7, 25.12], [-9.58, 7.7, 24.76], [-6.36, 7.35, 23.42], [-5.33, 9.54, 23.06], [-7.47, 8.57, 22.72], [-6.95, 9.59, 21.16], [-6.41, 7.24, 21.14], [-5.32, 9.42, 20.69], [-8.33, 10.32, 31.67], [-10.45, 9.38, 31.27], [-9.42, 11.58, 31.25], [-8.96, 12.57, 29.63], [-8.37, 10.22, 29.27], [-10.54, 9.21, 28.94], [-10.06, 10.24, 27.54], [-9.03, 12.43, 27.19], [-8.46, 10.05, 26.84], [-7.98, 11.07, 25.44], [-10.15, 10.07, 25.1], [-9.12, 12.26, 24.74], [-9.09, 8.72, 23.38], [-8.05, 10.91, 23.01], [-10.2, 9.9, 22.7], [-9.67, 10.98, 20.58], [-9.1, 8.64, 21.03], [-8.0, 10.8, 20.54], [-11.06, 11.69, 31.67], [-13.19, 10.74, 31.27], [-12.16, 12.94, 31.25], [-11.69, 13.94, 29.63], [-11.11, 11.59, 29.27], [-10.08, 13.77, 28.94], [-12.79, 11.61, 27.54], [-11.76, 13.8, 27.19], [-11.19, 11.42, 26.84], [-10.71, 12.44, 25.44], [-12.88, 11.44, 25.07], [-11.84, 13.62, 24.71], [-11.82, 10.08, 23.34], [-10.78, 12.29, 22.97], [-12.94, 11.29, 22.61], [-12.45, 12.3, 21.12], [-11.8, 9.98, 21.0], [-10.81, 12.22, 20.54], [-13.8, 13.06, 31.67], [-12.73, 15.3, 31.27], [1.06, 1.54, 31.25], [1.53, 2.54, 29.63], [-13.84, 12.96, 29.27], [-12.82, 15.14, 28.94], [-15.53, 12.98, 27.54], [1.46, 2.4, 27.19], [-13.93, 12.79, 26.84], [-13.45, 13.81, 25.44], [-15.61, 12.79, 25.07], [1.37, 2.21, 24.72], [-11.36, 14.65, 23.3], [-13.51, 13.64, 22.96], [-15.68, 12.64, 22.61], [0.73, 0.88, 21.07], [-11.41, 14.51, 20.81], [-13.58, 13.52, 20.63]], "relaxed_positions_A": [[-11.17, 14.36, 6.94], [-12.76, 12.77, 6.73], [-12.77, 12.77, 9.1], [-11.17, 14.36, 9.07], [-11.17, 14.36, 11.35], [-12.77, 12.77, 11.35], [-12.77, 12.77, 13.62], [-11.18, 14.36, 13.6], [-11.19, 14.38, 15.88], [-12.78, 12.76, 15.97], [-12.73, 12.71, 18.55], [-11.21, 14.39, 18.24], [-7.98, 11.17, 6.94], [-9.57, 9.58, 6.73], [-9.57, 9.57, 9.1], [-7.98, 11.17, 9.07], [-7.98, 11.17, 11.35], [-9.58, 9.58, 11.35], [-9.59, 9.57, 13.62], [-7.99, 11.16, 13.56], [-8.01, 11.14, 15.86], [-9.62, 9.55, 15.95], [-9.68, 9.55, 18.27], [-8.05, 11.12, 17.97], [-11.17, 11.17, 6.94], [-9.57, 12.77, 6.73], [-9.57, 12.77, 9.1], [-11.17, 11.17, 9.07], [-11.17, 11.17, 11.35], [-9.58, 12.77, 11.35], [-9.6, 12.77, 13.63], [-11.19, 11.17, 13.57], [-11.22, 11.16, 15.86], [-9.6, 12.76, 15.95], [-9.65, 12.75, 18.24], [-11.21, 11.15, 17.97], [-4.78, 7.98, 6.94], [-6.38, 6.38, 6.73], [-6.38, 6.38, 9.1], [-4.78, 7.98, 9.07], [-4.79, 7.98, 11.35], [-6.38, 6.38, 11.35], [-6.39, 6.39, 13.62], [-4.8, 7.99, 13.58], [-4.82, 8.01, 15.88], [-6.39, 6.4, 15.95], [-6.39, 6.35, 18.29], [-4.8, 8.0, 18.02], [-7.98, 7.98, 6.94], [-6.38, 9.58, 6.73], [-6.38, 9.57, 9.1], [-7.98, 7.98, 9.07], [-7.98, 7.98, 11.35], [-6.38, 9.58, 11.35], [-6.4, 9.57, 13.6], [-7.99, 7.97, 13.58], [-8.01, 7.97, 15.91], [-6.41, 9.57, 15.9], [-6.47, 9.56, 18.62], [-8.02, 7.96, 18.02], [-1.59, 4.79, 6.94], [-3.19, 3.19, 6.73], [-3.19, 3.19, 9.1], [-1.59, 4.79, 9.07], [-1.6, 4.79, 11.35], [-3.19, 3.19, 11.35], [-3.18, 3.21, 13.63], [-1.59, 4.8, 13.57], [-1.55, 4.81, 15.85], [-3.15, 3.22, 15.95], [-3.13, 3.26, 18.3], [-1.51, 4.84, 18.13], [-4.78, 4.79, 6.94], [-3.19, 6.38, 6.73], [-3.19, 6.38, 9.1], [-4.78, 4.79, 9.07], [-4.79, 4.79, 11.35], [-3.19, 6.38, 11.35], [-3.18, 6.39, 13.63], [-4.78, 4.8, 13.57], [-4.77, 4.82, 15.85], [-3.18, 6.4, 15.95], [-3.15, 6.46, 18.2], [-4.74, 4.79, 17.99], [-14.36, 14.36, 6.94], [-15.95, 12.77, 6.73], [-15.96, 12.77, 9.1], [-14.36, 14.36, 9.07], [1.6, 1.6, 11.35], [0.0, 0.0, 11.35], [-15.95, 12.76, 13.62], [-14.36, 14.36, 13.58], [-14.33, 14.36, 15.89], [-15.95, 12.77, 15.99], [0.0, 0.06, 18.36], [-14.35, 14.35, 18.0], [-1.59, 1.6, 6.94], [0.01, 3.19, 6.73], [0.0, 3.19, 9.1], [-1.59, 1.6, 9.07], [-1.6, 1.6, 11.35], [0.0, 3.19, 11.35], [0.01, 3.2, 13.62], [-1.59, 1.61, 13.57], [-1.56, 1.6, 15.86], [0.03, 3.21, 15.94], [0.08, 3.2, 18.24], [-1.59, 1.66, 17.99], [-0.59, 1.62, 31.71], [0.48, 3.86, 31.31], [-1.68, 2.87, 31.29], [-1.21, 3.87, 29.67], [-0.63, 1.52, 29.31], [0.4, 3.7, 28.98], [0.88, 4.73, 27.58], [-1.28, 3.73, 27.23], [-0.72, 1.35, 26.88], [-0.24, 2.37, 25.48], [0.8, 4.57, 25.13], [-1.37, 3.56, 24.77], [1.86, 3.23, 23.37], [-0.31, 2.22, 23.02], [0.72, 4.44, 22.67], [-1.99, 2.25, 21.13], [1.78, 3.13, 21.06], [-0.36, 2.12, 20.57], [-3.32, 2.99, 31.71], [-2.25, 5.23, 31.31], [-4.42, 4.24, 31.29], [-3.95, 5.23, 29.67], [-3.37, 2.88, 29.31], [-2.34, 5.07, 28.98], [-1.86, 6.1, 27.58], [-4.02, 5.1, 27.23], [-3.45, 2.72, 26.88], [-2.97, 3.74, 25.48], [-1.94, 5.93, 25.14], [-4.1, 4.92, 24.78], [-0.89, 4.6, 23.36], [-3.05, 3.58, 23.03], [-2.01, 5.81, 22.68], [-1.57, 6.84, 21.13], [-0.99, 4.49, 20.96], [-3.13, 3.48, 20.68], [-2.87, 7.55, 31.71], [-4.99, 6.6, 31.31], [-3.96, 8.8, 31.29], [-6.69, 6.6, 29.67], [-2.91, 7.44, 29.31], [-5.07, 6.44, 28.98], [-4.59, 7.47, 27.58], [-6.76, 6.47, 27.23], [-3.0, 7.28, 26.88], [-5.71, 5.1, 25.48], [-4.67, 7.31, 25.16], [-6.83, 6.3, 24.8], [-3.62, 5.96, 23.39], [-5.79, 4.94, 23.07], [-4.74, 7.17, 22.75], [-4.27, 8.19, 21.24], [-3.72, 5.85, 21.1], [-5.9, 4.84, 20.59], [-5.6, 8.91, 31.71], [-7.73, 7.97, 31.31], [-6.7, 10.17, 31.29], [-9.42, 7.97, 29.67], [-5.65, 8.81, 29.31], [-7.81, 7.81, 28.98], [-7.33, 8.83, 27.58], [-9.49, 7.83, 27.23], [-5.73, 8.64, 26.88], [-5.25, 9.66, 25.48], [-7.41, 8.67, 25.16], [-9.57, 7.67, 24.79], [-6.35, 7.34, 23.42], [-5.31, 9.54, 23.08], [-7.46, 8.56, 22.75], [-6.96, 9.56, 21.2], [-6.4, 7.22, 21.13], [-5.33, 9.41, 20.7], [-8.34, 10.28, 31.71], [-10.46, 9.34, 31.31], [-9.43, 11.53, 31.29], [-8.97, 12.53, 29.67], [-8.38, 10.18, 29.31], [-10.55, 9.17, 28.98], [-10.07, 10.2, 27.58], [-9.04, 12.39, 27.23], [-8.47, 10.01, 26.88], [-7.99, 11.03, 25.48], [-10.15, 10.05, 25.14], [-9.12, 12.23, 24.77], [-9.08, 8.72, 23.4], [-8.05, 10.89, 23.06], [-10.19, 9.92, 22.7], [-9.69, 10.93, 21.01], [-9.11, 8.58, 21.08], [-8.04, 10.75, 20.61], [-11.07, 11.65, 31.71], [-13.2, 10.7, 31.31], [-12.17, 12.9, 31.29], [-11.7, 13.9, 29.67], [-11.12, 11.55, 29.31], [-10.09, 13.73, 28.98], [-12.8, 11.57, 27.58], [-11.77, 13.76, 27.23], [-11.2, 11.38, 26.88], [-10.72, 12.4, 25.48], [-12.88, 11.41, 25.13], [-11.85, 13.59, 24.76], [-11.81, 10.08, 23.36], [-10.78, 12.29, 23.01], [-12.93, 11.29, 22.66], [-12.43, 12.3, 21.14], [-11.84, 9.94, 21.06], [-10.8, 12.18, 20.59], [-13.81, 13.02, 31.71], [-12.74, 15.26, 31.31], [1.05, 1.5, 31.29], [1.52, 2.5, 29.67], [-13.85, 12.92, 29.31], [-12.83, 15.1, 28.98], [-15.54, 12.94, 27.58], [1.45, 2.36, 27.23], [-13.94, 12.75, 26.88], [-13.46, 13.77, 25.48], [-15.62, 12.78, 25.12], [1.37, 2.19, 24.76], [-11.35, 14.64, 23.35], [-13.51, 13.64, 23.02], [-15.67, 12.65, 22.65], [0.76, 0.9, 21.1], [-11.39, 14.51, 20.91], [-13.56, 13.53, 20.66]], "largest_force_eV_per_A": 0.046}, "run_times": ["structure search with the learned potential PET-MAD and D3 (234 atoms): 376 s on 16 vCPUs (AMD EPYC).", "r²SCAN+rVV10 relaxation of a slab in our DFT code, 3 runs (108 to 234 atoms): 215 to 1,884 s each on 16 vCPUs (AMD EPYC, Intel Xeon).", "r²SCAN+rVV10 single point of a slab in our DFT code (234 atoms): 344 s on 60 vCPUs (AMD EPYC).", "r²SCAN+rVV10 single point of a slab in our DFT code, 2 runs (108 to 126 atoms): 153 to 236 s each on 16 vCPUs (AMD EPYC)."]}